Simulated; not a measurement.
{"formula": "HoYSe2Br2", "space_group": "Pmm2", "property": "band gap", "method": {"name": "HSE06, without phonons or spin–orbit coupling", "program": "our DFT code", "known_error": "In our tests on six semiconductors with 4f electrons in the core, HSE06's gap was narrower than the measured one, mostly an edge of absorption, by 0.35 eV on average and by up to 0.6."}, "notes": ["Real 4f levels can lie within the gap, and absorb light below it.", "The remaining notes are on the crystal's structure and ground state.", "Ho is calculated as trivalent, with its 4f electrons held in the core, so their moment and levels are left out. Its PAW file is pslibrary's, regenerated with an added f projector that was set by agreement with VASP."], "values": {"band_gap_eV": 3.19, "gap_type": "direct", "valence_top_at": "Γ", "conduction_bottom_at": "Γ", "least_direct_gap_eV": 3.19}, "structure": {"cell": {"a": 4.089, "b": 5.609, "c": 7.934}, "sites": [["Ho", "1a", 0, 0, 0], ["Y", "1d", 0.5, 0.5, 0.2893], ["Se", "1b", 0, 0.5, 0.0371], ["Se", "1c", 0.5, 0, 0.2489], ["Br", "1b", 0, 0.5, 0.5313], ["Br", "1c", 0.5, 0, 0.7606]], "relaxed_in": "r²SCAN+rVV10", "starting_structure": "a calculated one from the Open Quantum Materials Database"}, "ground_state": {"method": "r²SCAN+rVV10", "program": "our DFT code", "energy_above_hull_meV_per_atom": 0, "band_gap_eV": 2.68, "magnetic_order_without_4f_moments": "none"}, "run_times": {"this_property": ["Our DFT code, HSE06 single point (6 atoms, 64 k-points): 35 s on 16 vCPUs (Intel Xeon)."]}}